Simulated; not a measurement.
{"formula": "Mn2VF6", "space_group": "P4_2/mnm", "property": "pair of antisites", "of": {"defect": "Mn and V on each other's sites", "charge": 0}, "method": {"name": "r²SCAN+U (U = 1.7 eV on Mn and 1 eV on V) supercell, relaxed in a fixed cell", "program": "dft", "known_error": "It wasn't checked against measurement; in our tests larger cells changed it by up to 0.52 eV, and may change it by more where the two atoms aren't neighbours or leave their sites."}, "notes": ["Two nearby atoms of unlike elements, from among Mn and V, were exchanged in an antiferromagnetic supercell of 90 atoms that repeats every 10.9 Å, and all atoms were relaxed in the fixed cell.", "Only the neutral defect was calculated, though in a crystal with a gap a charged one may cost less.", "The remaining notes are on the crystal's structure and ground state.", "In our tests on five chlorides and bromides, the gap in r²SCAN with a U was up to 1.5 eV too narrow. We have tested no fluoride, whose gap may be several eV too narrow.", "r²SCAN+U can choose the wrong magnetic order, or give one to a crystal that really has none."], "caution": "Some of these results are doubtful; see the notes after them.", "values": {"energy_to_exchange_two_nearby_atoms_eV": -0.01}, "structure": {"cell": {"a": 4.859, "c": 9.896}, "sites": [["Mn", "4e", 0, 0, 0.3339], ["V", "2a", 0, 0, 0], ["F", "4f", 0.3031, 0.3031, 0], ["F", "8j", 0.3069, 0.3069, 0.3354]], "relaxed_in": "r²SCAN+U (U = 1.7 eV on Mn and 1 eV on V)", "starting_structure": "a calculated one from the Alexandria database"}, "ground_state": {"method": "r²SCAN+U", "program": "dft", "energy_above_hull_meV_per_atom": 2, "magnetic_order": "antiferromagnetic"}, "notes_on_the_results": {"notes": ["The pair is Mn–V (3.30 Å), whose exchange takes −0.01 eV. Since that is below zero, the crystal is lower with some atoms exchanged than in this order.", "The mean distance to the atoms that were nearest to each site goes from 2.13 to 2.10 Å with V on Mn's site (6 F) and from 2.09 to 2.12 Å with Mn on V's site (6 F).", "The exchanged atoms' moments: V +2.3 μB, against +2.3 on its own site; Mn +4.2 μB, against +4.3 on its own site. Each is counted in a sphere whose size follows the atom's shortest bond, so part of a change can come from that. The crystal's gap in r²SCAN+U is 2.01 eV, and the swap leaves no level deep in it, and no free electrons or holes.", "With a U, electrons can settle in several states. Those beside the swap weren't fully searched, and no start moved an electron between atoms, so a lower state may have been missed.", "A learned potential (PET-OMat) gave DFT its first guess, and found no other low minimum by pushing the atoms around this pair, leaving aside any in which it goes back."]}, "run_times": {"this_property": ["The learned potential PET-OMat, relaxations of a supercell with an antisite pair (90 atoms, 1 defect position): 57 s on 16 vCPUs (AMD EPYC).", "r²SCAN+U relaxation in a fixed cell, 2 runs (90 atoms, 8 k-points, spin-polarised, 4 steps): 1.7 to 2.6 min each on 16 vCPUs (Intel Xeon).", "r²SCAN+U single point, 3 runs (90 atoms, spin-polarised): from 37 s to 64 s (both of those: 8 k-points) on 16 vCPUs, summing to 2.7 min.", "r²SCAN+U single point, 2 runs (18 atoms, spin-polarised): 12 s (40 k-points) and 22 s (90 k-points) on 4 vCPUs (AMD EPYC).", "Together these used 2.2 vCPU-hours.", "Its runs, timed or not, include those on the perfect crystal."]}}